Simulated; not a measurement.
{"title": "HI breaking the Si–Si chain bond of (*Si)(*SiH)SiI₂, on Si(110), with one H on each top Si atom (after 1 HI)", "sort": "cleavage of a chain bond", "process": "chemical etching, by neutral molecules or atoms in a vacuum, with no ions, light or solvent", "equation": "(*Si)(*SiH)SiI₂ + HI(g) → (*Si)SiI₃ + *SiH₂", "notation": "A star marks an atom that is bound to the rest of the solid, a dot a dangling bond, and (g) one molecule or atom in the gas.", "surface": "Si(110), with one H on each top Si atom. On the reacting Si atom, I took the place of H. The surface had already been through (*Si)(*SiH)₂SiI + HI(g) → (*Si)(*SiH)SiI₂ + *SiH₂. Each earlier step gave the lowest such product that a search found, whatever its barrier.", "molecules": ["HI, hydrogen iodide"], "series": [{"series": "A molecule breaks one of a surface atom's bonds (the proton's relay: none; the surface: Si(110), with one H on each top Si atom; the site: 1; the bond: to *SiH (a chain bond); the atom's end groups: I₂; the atom's bonds to the solid: 2; the earlier steps: 1 × HI)", "what_changes": "the etchant", "here": "HI"}, {"series": "A molecule breaks one of a surface atom's bonds (the etchant: HI; the proton's relay: none; the surface: Si(110), with one H on each top Si atom; the site: 1; the atom's end groups: I₂; the atom's bonds to the solid: 2; the earlier steps: 1 × HI; the kind of bond: one to the solid)", "what_changes": "the bond", "here": "to *SiH (a chain bond)"}, {"series": "A molecule breaks one of a surface atom's bonds (the etchant: HI; the proton's relay: none; the atom's end groups: I₂; the atom's bonds to the solid: 2; the earlier steps: 1 × HI; the kind of bond: one to the solid)", "what_changes": "the surface and its site, and where an atom has unlike bonds the one that breaks", "here": "Si(110), with one H on each top Si atom; site 1; (*Si)(*SiH)SiI₂; bond to *SiH (a chain bond)"}, {"series": "A molecule breaks one of a surface atom's bonds (the etchant: HI; the proton's relay: none; the surface: Si(110), with one H on each top Si atom; the site: 1; the atom's end groups at first: I; the kind of bond: one to the solid; the earlier steps' gas: HI)", "what_changes": "the number of earlier steps on that atom, and where an atom has unlike bonds the one that breaks", "here": "1, (*Si)(*SiH)SiI₂, bond to *SiH (a chain bond)"}, {"series": "A molecule breaks one of a surface atom's bonds (the etchant: HX; the proton's relay: none; the surface: Si(110), with one H on each top Si atom; the site: 1; the bond: to *SiH (a chain bond); the atom's end groups: X₂; the atom's bonds to the solid: 2; the earlier steps: 1 × HX)", "what_changes": "the halogen X", "here": "I"}], "method": {"slab": "The slab was cut from the bulk crystal, with 5 atomic layers and an H-capped back. The lowest layer and its H are held. For this record DFT relaxed all but the 24 held atoms of the slab's 86 (Si₆₀H₂₄I₂), in a periodic cell of 11.53 by 10.87 Å at 90° (1.25 nm²) that is 27.5 Å high. The cell's sides and the held atoms' places were set beforehand, with our DFT code, another plane-wave PAW code.", "dft": "Plane-wave PAW DFT in VASP 6.6.1, with a cutoff of 500 eV, a 2×2 mesh of k-points shifted from Γ by 0.5 and 0.5 of a step, Gaussian smearing of 0.01 eV and a dipole correction. Each gas is one molecule in a box, at the same cutoff. The PAW datasets are VASP's H_GW, I and Si, whose projectors are applied in real space on slabs. Structures were converged on r²SCAN+rVV10's own forces, to 0.03 eV/Å unless a doubt says otherwise, by our optimiser, in which a learned potential only chooses the next point. Each energy is then a single point from a fresh start, with its total moment held at a whole number. Where a closed shell on a slab had orbitals that polarise easily, or a narrow gap, a start with opposed moments was tried too, and a triplet if that won, if the gap was narrow or, in r²SCAN+rVV10, if one atom had filled and empty levels close together. A molecule with a small gap was tried at other total moments. Other methods began from r²SCAN+rVV10's moments, and on a slab kept an open shell's total. The lowest state is given, and that search can miss a lower one. The values in HSE06-D3(BJ), rev-vdW-DF2 and RPBE are such single points on r²SCAN+rVV10's structures, and not those methods' own minima or saddles. RPBE has no dispersion term, so can put a state that dispersion binds, as it does a large adsorbed molecule, far too high. Short launches in RPBE start each run, seed its spins, and print the charges of r²SCAN+rVV10's orbitals, which they then hold still. Their energies and forces, of which VASP can warn, aren't used. HSE06's exact exchange is on VASP's coarser grid (PRECFOCK = Fast), which by an estimate puts about 1% of such cases off by 0.02 to 0.05 eV, or over 10% of a small value.", "search": "Paths were searched with the potential PET-MAD (PET-MAD-S 1.6, learned from r²SCAN without spin), with D3(BJ) added. From 1 choice of reacting atoms it relaxed 374 poses with the bonds half made, tried to climb from 14 of them to saddles, and drove the bonds from 30 other starts, and found 14 paths, repeats included. One of the lowest paths was then tried in DFT. A path, or another reaction altogether, may exist. Beside those counts, a second search from 24 new starts, with another learned potential, offered DFT no further path.", "zero_point_terms": "They are harmonic, from the vibrations of 11 atoms at and around the reacting bonds, with all the others held. DFT's are from central differences of 0.03 Å, which soften the turning of an X–H, so that a free H₂'s or HF's reads up to about 200i cm⁻¹. "}, "known_errors": ["Where 17 saddles from the same search were set against experiments, mostly for small molecules on silicon and metals, r²SCAN+rVV10's energy from the gas was off by 0.38 eV on average (70% of their mean size), and too low in 16. Against seven measured activation energies of eliminations from silanes, halodisilanes and germanes in the gas, r²SCAN+rVV10 with zero-point terms was off by 0.18 eV on average (8%), and missed our mark on the changes between like reactions (0.28 eV off, or about 100% of their mean size). On those molecules ωB97M-V (7%) and CCSD(T) (5%) met our marks. The highest step of one atom's removal didn't predict the measured activation energies of eight whole etches of Si and SiO₂, and missed our mark. Three of those, all by halogens or their atoms, had a stage for which no path to a stable product was found, and the other five were off by 0.8 eV on average (about 80%). These checks, and any counts of repeated searches, are from calculations in our DFT code, another code. The quickest 26 of 28 steps that were searched afresh in both codes had the same sort of outcome, though in one a search found only a part of the path. Their r²SCAN+rVV10 barriers and other energies differed by a mean 0.018 eV (under 2%), and by at most 0.05 eV but for two reaction energies (0.13 and 0.28 eV), whose searches probably found different products. The other 2 weren't compared.", "In a random 44 steps with a whole barrier, a harder search from another seed moved that by a mean 0.04 eV (3%), and lowered no highest saddle by over 0.05 eV, but in two it found only a barrier 0.3 or 0.5 eV (5 or 48%) higher. Of eight with a partial or stray path, it lowered one by 1.05 eV (75% of those barriers' mean). Of 11 with no barrier, it gave a saddle in one. ", "Energies are electronic ones, extrapolated to no smearing, with no zero-point, thermal or entropy terms and no spin–orbit coupling. They hold for this slab and coverage, and the slab's size wasn't varied for this case.", "A surface that earlier steps prepared may not be in its lowest form. ", "An earlier step can leave the site far uphill, by up to 4 eV on diamond and SiC and about 1 eV on H-ended (110) faces of Si and Ge. The next step can relieve that strain, which may then be half or more of its reaction energy."], "doubts": ["Some of these results are doubtful; see the notes after them."], "reacting_bonds": {"mechanism_searched": "The reacting Si atom gains I, and the Si atom from which it parts gains H.", "where_the_product's_search_began": "directly", "bonds_to_form": ["Si49–I87", "Si56–H88"], "bonds_to_break": ["I87–H88", "Si49–Si56"]}, "outcome": "No path for this step was found, so the barrier is unknown. The search ended thus: “It reacted in another way first.” The product is the lowest that a separate search with the potential found, relaxed by DFT.", "values": [{"quantity": "barrier", "definition": "No path was found.", "eV": null}, {"quantity": "adsorption energy", "definition": "The energy of the adsorbed complex less that of the reactants apart. It's negative where the gas binds, before it reacts. Only places near the reacting sites were searched.", "eV": {"r²SCAN+rVV10": -0.26, "HSE06-D3(BJ)": -0.35, "rev-vdW-DF2": -0.29, "RPBE": 0.05}}, {"quantity": "reaction energy, with further reactions", "definition": "The energy of the surface after the step less that of the reactants apart. It's negative where the step releases energy. It isn't that of the equation as written, since other bonds have changed too (in the surface after the step, Si49–H86 formed, and Si46–Si49 and Si58–H86 parted).", "eV": {"r²SCAN+rVV10": -1.8, "HSE06-D3(BJ)": -1.52, "rev-vdW-DF2": -1.69, "RPBE": -2.03}}], "states": {"about": "All of these are r²SCAN+rVV10's, unless a key names another method. An atom's number is its place in the cell, and a bonded neighbour is any atom within about 1.3 times the sum of the covalent radii, which at a saddle can be a mere contact. Energies count from the surface before the step, with any arriving gas far away. Stiff vibrations are the harmonic ones above 1300 cm⁻¹, of the atoms around the reacting bonds alone. A slab's gap and edges are those of the whole thin slab at its k-points, surface states and underside included, so they aren't the material's own. Those points omit Γ, so they can overstate even the slab's gap, and serve only to compare states. Where a molecule has no bound empty level, its LUMO is a state of its box. The dipole is the whole cell's, and is positive where its positive end is on top. Bader's charges are left out where their basins were doubtful, and on a slab with covalent bonds between like atoms, where their signs can mislead. Hirshfeld's are on another scale, and are usually several times smaller. ", "in_order": [{"state": "the surface before the step", "is": "a minimum", "lengths_Å": {"Si49–Si56": 2.37}, "stiff_vibrations_per_cm": [2166, 2222], "bonded_neighbours_Å": {"Si49": "Si56 2.37, Si46 2.54, I85 2.53, I84 2.60", "Si56": "H79 1.49, Si53 2.35, Si49 2.37, Si38 2.39"}, "hirshfeld_charges_e": {"Si49": 0.14, "Si56": 0.07}, "gap_eV": {"r²SCAN+rVV10": 1.76, "HSE06-D3(BJ)": 2.21}, "band_edges_from_the_vacuum_eV": {"r²SCAN+rVV10": {"highest_filled": -5.56, "lowest_empty": -3.8}, "HSE06-D3(BJ)": {"highest_filled": -5.83, "lowest_empty": -3.62}}, "dipole_e_Å": -0.21}, {"state": "the arriving gas", "is": "a molecule of HI", "lengths_Å": {"I87–H88": 1.61}, "stiff_vibrations_per_cm": [2345], "bonded_neighbours_Å": {"I87": "H88 1.61", "H88": "I87 1.61"}, "hirshfeld_charges_e": {"I87": -0.04, "H88": 0.04}, "homo_lumo_gap_eV": {"r²SCAN+rVV10": 5.61, "HSE06-D3(BJ)": 6.2}}, {"state": "the adsorbed complex", "is": "a minimum off the path, the lowest that was found with the gas whole, which may lie at another site", "energy_eV": -0.26, "lengths_Å": {"I87–H88": 1.64, "H88–I84": 2.59, "I87–I84": 4.22}, "stiff_vibrations_per_cm": [2028, 2168, 2220], "bonded_neighbours_Å": {"I84": "Si49 2.64", "I87": "H88 1.64", "H88": "I87 1.64"}, "hirshfeld_charges_e": {"I84": 0.0, "I87": -0.04, "H88": 0.0}, "gap_eV": {"r²SCAN+rVV10": 1.74, "HSE06-D3(BJ)": 2.19}, "dipole_e_Å": -0.36}, {"state": "the surface after the step", "is": "a minimum", "energy_eV": -1.8, "lengths_Å": {"Si49–I87": 2.43, "Si56–H88": 1.48, "I87–H88": 3.53, "Si49–Si56": 4.97}, "stiff_vibrations_per_cm": [2144, 2175, 2241], "bonded_neighbours_Å": {"Si49": "H86 1.48, I84 2.43, I87 2.43, I85 2.44", "Si56": "H88 1.48, H79 1.49, Si53 2.33, Si38 2.36", "I87": "Si49 2.43", "H88": "Si56 1.48"}, "hirshfeld_charges_e": {"Si49": 0.21, "Si56": 0.11, "I87": 0.0, "H88": -0.08}, "gap_eV": {"r²SCAN+rVV10": 1.86, "HSE06-D3(BJ)": 2.29}, "band_edges_from_the_vacuum_eV": {"r²SCAN+rVV10": {"highest_filled": -5.38, "lowest_empty": -3.52}, "HSE06-D3(BJ)": {"highest_filled": -5.63, "lowest_empty": -3.34}}, "dipole_e_Å": -0.03, "other_bonds_since_the_reactants": "Si46–Si58 and Si49–H86 formed, and Si46–Si49 and Si58–H86 parted"}]}, "structures": {"about": "Positions in Å of the reacting groups and the atoms that hold them, with the vacuum along +z. The minima and saddles are r²SCAN+rVV10's. The slab is periodic in its plane, so two bonded atoms may be printed a cell apart.", "the surface before the step": "Si38 3.88 6.74 13.01; Si46 5.70 2.67 13.25; Si49 5.26 3.72 15.53; Si53 1.77 4.14 14.78; Si56 3.72 5.44 15.01; H79 3.58 6.37 16.17; I84 3.74 2.74 17.40; I85 7.08 3.76 17.28; H86 6.53 4.98 14.62", "the surface after the step": "Si38 3.78 6.76 13.00; Si46 6.02 2.95 13.05; Si49 6.64 3.29 18.11; Si53 1.65 4.10 14.90; Si56 3.49 5.53 14.99; H79 3.38 6.50 16.12; I84 7.52 1.40 19.37; I85 8.00 5.29 18.52; H86 6.72 2.96 16.68; I87 4.31 3.71 18.67; H88 4.62 4.62 15.28"}, "notes_on_the_results": {"doubts": ["By the surface after the step, Si49–H86 formed, and Si46–Si49 and Si58–H86 parted too. The equation doesn't show that, and the energies include it."]}, "run_times": ["r²SCAN+rVV10 relaxation in VASP, with the learned potential PET-MAD choosing the steps (84 atoms): 500 s on 16 vCPUs (AMD EPYC).", "r²SCAN+rVV10 single point in VASP, after a rough start in RPBE, 9 runs (84 to 88 atoms): 209 to 503 s each on 32 vCPUs (AMD EPYC, Intel Xeon).", "search for the lowest product with the learned potential PET-MAD and D3(BJ), 2 runs (86 to 88 atoms): 281 to 508 s each on 16 vCPUs (AMD EPYC).", "r²SCAN+rVV10 relaxation in VASP, with the learned potential PET-MAD choosing the steps, 8 runs (84 to 88 atoms): 265 to 1,029 s each on 32 vCPUs (AMD EPYC, Intel Xeon).", "r²SCAN+rVV10 relaxation of a molecule in VASP, with the learned potential PET-MAD choosing the steps (2 atoms): 52 s on 8 vCPUs (AMD EPYC).", "r²SCAN+rVV10 single point of a molecule in VASP, after a rough start in RPBE (2 atoms): 125 s on 8 vCPUs (AMD EPYC).", "relaxations with the learned potential PET-MAD and D3(BJ) (86 atoms): 170 s on 8 vCPUs (AMD EPYC).", "search for the step's paths with the learned potential PET-MAD and D3(BJ), 2 runs (88 atoms): 1,804 to 3,570 s each on 16 vCPUs (AMD EPYC).", "starts for a second search with the learned potential PET-MAD and D3(BJ), 2 runs (88 atoms): 317 to 394 s each on 8 vCPUs (AMD EPYC, Intel Xeon).", "searches for saddles and their ends with a learned potential, and not DFT, 2 runs (88 atoms): 85 to 100 s each on one shared H100.", "r²SCAN+rVV10 search for saddles and their ends in VASP, with the learned potential PET-MAD choosing the steps, 2 runs (88 atoms): 18,016 to 41,855 s each on 32 vCPUs (AMD EPYC).", "rev-vdW-DF2 single point of a molecule in VASP, after a rough start in RPBE (2 atoms): 33 s on 8 vCPUs (AMD EPYC).", "RPBE single point of a molecule in VASP, after a rough start in RPBE (2 atoms): 17 s on 8 vCPUs (AMD EPYC).", "HSE06-D3(BJ) single point of a molecule in VASP, after a rough start in RPBE (2 atoms): 26 s on 8 vCPUs (AMD EPYC).", "rev-vdW-DF2 single point in VASP, after a rough start in RPBE, 4 runs (86 to 88 atoms): 265 to 512 s each on 16 vCPUs (AMD EPYC, Intel Xeon).", "RPBE single point in VASP, after a rough start in RPBE, 4 runs (86 to 88 atoms): 162 to 192 s each on 16 vCPUs (AMD EPYC, Intel Xeon).", "HSE06-D3(BJ) single point in VASP, after a rough start in RPBE, 4 runs (86 to 88 atoms): 1,225 to 1,385 s each on 32 vCPUs (AMD EPYC, Intel Xeon).", "r²SCAN+rVV10 force constants by finite differences in VASP, 4 runs (86 to 88 atoms): 4,314 to 8,593 s each on 32 vCPUs (AMD EPYC, Intel Xeon).", "r²SCAN+rVV10 force constants by finite differences in VASP (2 atoms): 300 s on 8 vCPUs (AMD EPYC)."]}